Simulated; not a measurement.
{"formula": "SnWF5", "space_group": "C2/c", "property": "magnetic ordering temperature, exchange couplings and magnons", "method": {"name": "r²SCAN+U (U = 3 eV on W) fit to collinear orders' energies, with a classical Monte Carlo", "program": "The DFT code and UppASD 6.0.2", "known_error": "On oxides and fluorides with a U it was mostly too low, and came within a quarter of the measured ordering temperature for 7 of 9 in our first test but only 1 of 11 in a second, where it gave 0.1 to 2 times the measured one, and it was far too high for a ferromagnetic iodide."}, "notes": ["The couplings are from the energies of collinear orders, with the relaxed crystal held. 16 runs were made, in cells of up to 28 atoms. The k-meshes have 24 to 45 points.", "The magnons are from linear spin-wave theory without anisotropy.", "The Curie–Weiss temperature is much rougher than an ordering temperature, and can have the wrong sign where couplings compete.", "A coupling's neighbours are the number of such pairs that an atom of its first site has, on average.", "With the same couplings, quantum spins S would have mean-field and Curie–Weiss temperatures (S + 1)/S times as large as these classical ones.", "With a U the couplings and magnons may still be too strong. Classical spins order too low, which can hide that in the temperature.", "The values leave out spin–orbit coupling.", "The remaining notes are on the crystal's structure and ground state.", "The gap in r²SCAN+U may be too narrow, but a U on Mo or W can also open a gap in a crystal that is really a metal.", "The magnetic orders were compared without spin–orbit coupling, which is strong on W, and can change which is lowest.", "r²SCAN+U can choose the wrong magnetic order, or give one to a crystal that really has none."], "caution": "The crystal's structure or ground state is in some doubt; see the notes after the results.", "values": {"neel_temperature_K": 8.5, "mean_field_temperature_K": 23, "curie_weiss_temperature_K": -21, "model_keeps_the_order": true, "magnon_bandwidth_meV": 4.2, "fastest_magnon_speed_km_per_s": 2.3, "slowest_magnon_speed_km_per_s": 0.45, "mean_spins_with_what_they_induce_μB": {"W": 3.0}, "chief_couplings": [{"pair": "W–W", "distance_Å": 3.89, "neighbours": 2, "spins": "opposed", "J_meV": -2.74}, {"pair": "W–W", "distance_Å": 5.24, "neighbours": 2, "spins": "opposed", "J_meV": -0.17}, {"pair": "W–W", "distance_Å": 5.24, "neighbours": 2, "spins": "opposed", "J_meV": -0.03}, {"pair": "W–W", "distance_Å": 6.22, "neighbours": 4, "spins": "parallel", "J_meV": 0.04}, {"pair": "W–W", "distance_Å": 7.33, "neighbours": 2, "spins": "parallel", "J_meV": 0.02}, {"pair": "W–W", "distance_Å": 7.78, "neighbours": 2, "spins": "parallel", "J_meV": 0.04}, {"pair": "W–W", "distance_Å": 7.81, "neighbours": 2, "spins": "opposed", "J_meV": 0.06}]}, "structure": {"cell": {"a": 7.328, "b": 7.506, "c": 7.778, "beta": 97.89}, "sites": [["Sn", "4e", 0, 0.4608, 0.25], ["W", "4a", 0, 0, 0], ["F", "4e", 0, 0.8979, 0.25], ["F", "8f", 0.1036, 0.2346, 0.1218], ["F", "8f", 0.2745, 0.0698, 0.5091]], "relaxed_in": "r²SCAN+U (U = 3 eV on W)", "starting_structure": "a calculated one from the Alexandria database"}, "ground_state": {"method": "r²SCAN+U", "program": "dft", "energy_above_hull_meV_per_atom": 25, "magnetic_order": "antiferromagnetic"}, "notes_on_the_results": {"notes": ["They are fitted to E = −Σ J e·e over pairs of unit vectors, so a positive J favours parallel spins. There are 7 couplings, out to 7.8 Å, which take in those of longer bonds. The fit has no separate term for 2 bonds within that reach. The fit misses the energies by 0.00 meV per spin, where those energies span 5.8 meV per spin.", "All of one atom's couplings add up to: W +6.05 meV. In such a sum each counts as positive where it favours this order. In the model, parallel spins lie 5.8 meV per spin above this order, with the structure held.", "In the model this order is stable against every small turn, so no spiral, canting or other order lies lower.", "The remaining notes are on the crystal's structure and ground state.", "The crystal's relaxation moved far from the starting structure.", "The lowest calculated mixture of competing phases rests on the fitted energy of W, with which that metal's compounds are usually off by 0.1 eV for each of its atoms, and seldom by over 0.3. Alloys and other metal-rich compounds of W are left out in r²SCAN+U, and one of them might lower the mixture."]}, "run_times": {"this_property": ["r²SCAN+U single point, 14 runs (28 atoms, spin-polarised): from 7 s to 18 s (both of those: 24 k-points) on 16 vCPUs (AMD EPYC), summing to 2.7 min.", "r²SCAN+U single point, 2 runs (14 atoms, 45 k-points, spin-polarised): 14 to 18 s each on 4 vCPUs (AMD EPYC).", "UppASD, classical Heisenberg Monte Carlo temperature scan with the model's ground state and spin waves (4 spins and 32 couplings per cell, supercells of some thousands of spins): 16 s on 16 vCPUs (Intel Xeon).", "Together these used 49 vCPU-minutes."]}}